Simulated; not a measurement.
{"formula": "PtTe", "space_group": "R-3m", "property": "dilute substitutional solute", "of": {"solute": "Al"}, "method": {"name": "r²SCAN+rVV10 supercell, relaxed in a fixed cell and corrected for its strain", "program": "dft", "known_error": "In pure non-magnetic metals, plain r²SCAN missed 22 measured heats of solution by 0.13 eV on average and up to 0.5, 32 changes of volume by 0.6 Å³ and up to 3.8, with transition metals' the worst, and 18 bindings with a vacancy by 0.07 eV and up to 0.2, and all three heats at saturation were 0.3 to 0.7 eV too high; no compound was checked."}, "notes": ["One atom of Al took the place of one of Te or Pt in a supercell of 48 atoms that repeats every 10.7 Å, and the atoms were relaxed in the fixed cell. Each of two unlike sites was calculated.", "The values leave out spin–orbit coupling."], "caution": "The crystal's structure or ground state is in some doubt; see the notes after the results.", "values": {"replaces": "Te", "heat_of_solution_from_its_element_eV": -0.8, "chemical_potential_of_the_replaced_atom_for_that_heat_from_its_element_eV": -0.73, "heat_of_solution_at_saturation_eV": 1.94, "change_of_volume_Å3_per_solute_atom": 0.1}, "structure": {"cell": {"a": 3.964, "c": 20.212}, "sites": [["Pt", "6c", 0, 0, 0.1301], ["Te", "6c", 0, 0, 0.4024]], "relaxed_in": "r²SCAN+rVV10", "starting_structure": "a measured one from the Crystallography Open Database"}, "ground_state": {"method": "r²SCAN+rVV10", "program": "dft", "energy_above_hull_meV_per_atom": 0, "magnetic_order": "none"}, "notes_on_the_results": {"notes": ["Its heat of solution on Te is −0.80 eV, counted from fcc Al (space group Fm-3m), so dissolving it gives off heat. That is for the growth of the host that favours the solute most, with a chemical potential, counted from the element at 0 K, of −0.73 eV for Te, in equilibrium with elemental Pt. The heat would be 0.29 eV on Pt, in the growth that favours each. So those differences needn't be site preferences. The Al prefers the site of Te to that of Pt by 1.17 eV where the host is grown poorest in Te, and the site of Te to that of Pt by 1.01 eV where it is poorest in Pt. At saturation the heat on Te is 1.94 eV, with chemical potentials, counted from the elements at 0 K, of −2.65 eV for Al and −0.65 eV for Te, in equilibrium with solid Pt₃Te₄ from the Materials Project and solid Pt₃Al from the Materials Project. The higher the heat at saturation, the less dissolves.", "With the Al on Te, relaxing moves the nearest atoms: 3 Pt by 0.08 Å outwards on average. The Al ends 1.16 Å off the site, and as nearest neighbours has 6 Pt at 2.40 to 2.70 Å. By the cell's stress and the host's bulk modulus, each atom of Al would hardly change the crystal's volume, by 0.1 Å³. This state has no moments, and no run started with one on the solute.", "On Pt the Al would change the volume by +2.0 Å³, and has 3 Pt at 2.60 Å and 3 Te at 2.77 Å.", "No site between the atoms was calculated. Each cell was relaxed again after the Al had been pushed 0.3 Å off its place, so that no symmetry could hold it. That gained no more than 0.02 eV. A lower form may still have been missed. Zero-point motion and the entropy of vibrations are left out.", "The remaining notes are on the crystal's structure and ground state.", "Learned potentials relaxed some other structures of this formula and put them higher, and DFT didn't calculate them, so one may still be lower."]}, "run_times": {"this_property": ["Choice of a supercell: 4 s on 16 vCPUs (AMD EPYC).", "r²SCAN+rVV10 single point (4 atoms, 1,800 k-points): 27 s on 16 vCPUs (AMD EPYC).", "r²SCAN+rVV10 single point, 6 runs: from 28 s (4 atoms, 1,800 k-points) to 2.7 min (48 atoms, 150 k-points) on 16 vCPUs (AMD EPYC), summing to 8.3 min.", "r²SCAN+rVV10 relaxation in a fixed cell, 6 runs (48 atoms, 16 k-points): from 58 s (4 steps) to 82 s (6 steps) on 16 vCPUs (AMD EPYC), summing to 7.1 min.", "Together these used 4.2 vCPU-hours.", "Its runs, timed or not, include those on the perfect crystal, but not any shared ones behind its elements' energies and its competing phases."]}}